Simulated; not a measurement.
{"material": "Mo₀.₅W₀.₅S₂ on WTeS", "family": "stacked monolayers of transition-metal dichalcogenides", "design": {"first": "WTeS", "second": "Mo0.5W0.5S2"}, "what": "The band offsets of one monolayer on another. The barrier for an electron is the second sheet's conduction edge less the first's, and for a hole the first's valence edge less the second's. Where a sheet's two faces are of different elements, the one named last faces the other sheet. A polar sheet's free structure may be given either way up. No sheet's stability was tested. Structures are Cartesian, in Å.", "method": "Each free sheet is relaxed in r²SCAN+rVV10 within its structure type, after a rough relaxation in PBEsol. Its band edges against the vacuum are HSE06's, with r²SCAN's shift by spin–orbit coupling. A slightly strained common cell, relaxed in r²SCAN+rVV10, adds the dipole that joining makes. It stands for a twisted or incommensurate stack, on which the spacing and binding depend. The sheets' mixing of states and screening of each other are left out, as are excitons, and an alloy is one ordered cell. All is in VASP, without spin polarisation.", "check_against_measurements": {"summary": "Five measured barriers for electrons, all between dichalcogenides of Mo, W or Pt, were missed by 0.07 eV on average, and the difference between two that share a sheet by 0.13 eV, against 0.29 for predicting no change. Three are differences of excitons' energies that neglect their binding, so are probably too small (Baranowski 2017, Catanzaro 2023, Zhao 2024), one is converted from a valence offset (Li 2021, with Goryca 2019's gaps), and the only one from tunnelling spectra was missed by 0.26 eV (Zhang 2025). No polar sheet, no sheet of Zr, Hf or Pd, and no gap or binding energy was checked.", "properties": {"barrier for electrons": {"bar": "missed, with only five measured junctions and four independent changes, where it asks for six of each (their error in a change was 0.13 eV, against 0.29 for predicting none)", "least_change_taken_as_resolved": "0.3 eV"}}, "failed": {"barrier for holes": "an error in a change of 1.12 eV, against a bar of 0.35 and 1.07 for predicting no change, mostly through three doubtful measurements among nine"}}, "caution": "Some of these results are doubtful; see the notes after them.", "first": {"name": "WTeS", "formula": "WTeS", "structure_type": "trigonal prisms, like MoS₂", "edges_against_the_facing_vacuum_eV": {"r2SCAN": {"valence": -5.868, "conduction": -4.512}, "HSE06": {"valence": -6.12, "conduction": -4.383}, "HSE06_with_spin_orbit_shift": {"valence": -6.078, "conduction": -4.428}}, "edges_in_this_cell's_zone": ["0.06 Å⁻¹ from Γ", "K"], "gap_eV": 1.649, "least_direct_gap_eV": 1.746, "vacuum_rise_from_far_to_facing_side_eV": 1.481, "before_relaxing": {"symbols": ["S", "W", "Te"], "cell": [[3.1702, 0.0, 0.0], [-1.5851, 2.745474, 0.0], [0.0, 0.0, 17.635568]], "positions": [[0.0, 1.830316, 7.0], [0.0, 0.0, 8.583144], [0.0, 1.830316, 10.635568]]}, "relaxed": {"symbols": ["S", "W", "Te"], "cell": [[3.349885, 0.0, 0.0], [-1.674943, 2.901086, 0.0], [0.0, 0.0, 17.371237]], "positions": [[-0.0, 1.934057, 7.0], [-0.0, 0.0, 8.476005], [-0.0, 1.934057, 10.371237]]}}, "second": {"name": "Mo0.5W0.5S2", "formula": "MoWS4", "structure_type": "trigonal prisms, with the metals ordered in a 2×2 cell", "edges_against_the_facing_vacuum_eV": {"r2SCAN": {"valence": -6.015, "conduction": -4.175}, "HSE06": {"valence": -6.237, "conduction": -4.026}, "HSE06_with_spin_orbit_shift": {"valence": -6.098, "conduction": -4.047}}, "edges_in_this_cell's_zone": ["K", "K"], "gap_eV": 2.051, "least_direct_gap_eV": 2.051, "vacuum_rise_from_far_to_facing_side_eV": 0.0, "before_relaxing": {"symbols": ["S", "Mo", "S", "S", "Mo", "S", "S", "W", "S", "S", "W", "S"], "cell": [[6.3142, 0.0, 0.0], [-3.1571, 5.468258, 0.0], [0.0, 0.0, 17.153204]], "positions": [[-0.0, 1.822753, 7.0], [0.0, 0.0, 8.576602], [-0.0, 1.822753, 10.153204], [-1.57855, 4.556881, 7.0], [-1.57855, 2.734129, 8.576602], [-1.57855, 4.556881, 10.153204], [3.1571, 1.822753, 7.0], [3.1571, 0.0, 8.576602], [3.1571, 1.822753, 10.153204], [1.57855, 4.556881, 7.0], [1.57855, 2.734129, 8.576602], [1.57855, 4.556881, 10.153204]]}, "relaxed": {"symbols": ["S", "Mo", "S", "S", "Mo", "S", "S", "W", "S", "S", "W", "S"], "cell": [[6.349885, 0.000298, 0.0], [-3.174685, 5.498715, 0.0], [0.0, 0.0, 17.119215]], "positions": [[0.002468, 1.83433, 7.0], [0.004849, 0.0028, 8.559608], [0.002468, 1.83433, 10.119215], [-1.584874, 4.583688, 7.0], [-1.582493, 2.752157, 8.559608], [-1.584874, 4.583688, 10.119215], [3.172849, 1.831845, 7.001734], [-0.004997, 5.49583, 8.559608], [3.172849, 1.831845, 10.117481], [1.585507, 4.581203, 7.001734], [1.582345, 2.746472, 8.559608], [1.585507, 4.581203, 10.117481]]}}, "alignment": "type I, with both carriers lowest in WTeS", "barriers_from_first_into_second_eV": {"electron": 0.355, "hole": 0.046}, "stack": {"principal_strains": [[0.0261, 0.026], [-0.0241, -0.0242]], "spacing_A": 3.379, "rigid_binding_meV_per_A2": 17.95, "rise_of_second_sheet_by_the_dipole_eV": -0.026, "before_relaxing": {"symbols": ["S", "W", "Te", "S", "W", "Te", "S", "W", "Te", "S", "W", "Te", "S", "W", "Te", "S", "W", "Te", "S", "W", "Te", "S", "W", "Te", "S", "W", "Te", "S", "W", "Te", "S", "W", "Te", "S", "W", "Te", "S", "W", "Te", "S", "Mo", "S", "S", "Mo", "S", "S", "W", "S", "S", "W", "S", "S", "Mo", "S", "S", "Mo", "S", "S", "W", "S", "S", "W", "S", "S", "Mo", "S", "S", "Mo", "S", "S", "W", "S", "S", "W", "S", "S", "Mo", "S", "S", "Mo", "S", "S", "W", "S", "S", "W", "S"], "cell": [[12.392875, 0.0, 0.0], [-6.19591, 10.732238, 0.0], [0.0, 0.0, 23.892452]], "positions": [[-1.429528, 8.530754, 10.371237], [-2.859407, 9.906682, 8.895232], [-1.429528, 8.530754, 7.0], [1.906974, 7.705197, 10.371237], [0.477095, 9.081125, 8.895232], [1.906974, 7.705197, 7.0], [5.243477, 6.87964, 10.371237], [3.813598, 8.255568, 8.895232], [5.243477, 6.87964, 7.0], [8.57998, 6.054083, 10.371237], [7.150101, 7.430011, 8.895232], [8.57998, 6.054083, 7.0], [-0.476393, 5.228526, 10.371237], [-1.906272, 6.604454, 8.895232], [-0.476393, 5.228526, 7.0], [2.86011, 4.40297, 10.371237], [1.430231, 5.778898, 8.895232], [2.86011, 4.40297, 7.0], [6.196613, 3.577413, 10.371237], [4.766734, 4.953341, 8.895232], [6.196613, 3.577413, 7.0], [9.533115, 2.751856, 10.371237], [8.103236, 4.127784, 8.895232], [9.533115, 2.751856, 7.0], [0.476743, 1.926299, 10.371237], [-0.953136, 3.302227, 8.895232], [0.476743, 1.926299, 7.0], [3.813246, 1.100742, 10.371237], [2.383367, 2.47667, 8.895232], [3.813246, 1.100742, 7.0], [7.149749, 0.275186, 10.371237], [5.71987, 1.651114, 8.895232], [7.149749, 0.275186, 7.0], [4.290341, 10.181867, 10.371237], [9.056372, 0.825557, 8.895232], [4.290341, 10.181867, 7.0], [-4.766031, 9.35631, 10.371237], [0.0, 0.0, 8.895232], [-4.766031, 9.35631, 7.0], [3.40607, 3.746071, 16.892452], [3.403751, 5.533387, 15.332844], [3.40607, 3.746071, 13.773237], [4.955047, 1.063011, 16.892452], [4.952728, 2.850328, 15.332844], [4.955047, 1.063011, 13.773237], [0.312303, 3.748641, 16.890718], [3.413346, 0.172961, 15.332844], [0.312303, 3.748641, 13.774971], [1.861279, 1.065581, 16.890718], [1.864369, 2.856021, 15.332844], [1.861279, 1.065581, 13.774971], [0.308115, 9.11219, 16.892452], [0.305796, 10.899506, 15.332844], [0.308115, 9.11219, 13.773237], [1.857092, 6.42913, 16.892452], [1.854773, 8.216447, 15.332844], [1.857092, 6.42913, 13.773237], [-2.785652, 9.11476, 16.890718], [0.315391, 5.53908, 15.332844], [-2.785652, 9.11476, 13.774971], [-1.236675, 6.4317, 16.890718], [-1.233586, 8.22214, 15.332844], [-1.236675, 6.4317, 13.774971], [9.602507, 3.746071, 16.892452], [9.600188, 5.533387, 15.332844], [9.602507, 3.746071, 13.773237], [11.151484, 1.063011, 16.892452], [11.149165, 2.850328, 15.332844], [11.151484, 1.063011, 13.773237], [6.50874, 3.748641, 16.890718], [9.609784, 0.172961, 15.332844], [6.50874, 3.748641, 13.774971], [8.057717, 1.065581, 16.890718], [8.060807, 2.856021, 15.332844], [8.057717, 1.065581, 13.774971], [6.504552, 9.11219, 16.892452], [6.502233, 10.899506, 15.332844], [6.504552, 9.11219, 13.773237], [8.053529, 6.42913, 16.892452], [8.05121, 8.216447, 15.332844], [8.053529, 6.42913, 13.773237], [3.410785, 9.11476, 16.890718], [6.511829, 5.53908, 15.332844], [3.410785, 9.11476, 13.774971], [4.959762, 6.4317, 16.890718], [4.962852, 8.22214, 15.332844], [4.959762, 6.4317, 13.774971]]}, "relaxed": {"symbols": ["S", "W", "Te", "S", "W", "Te", "S", "W", "Te", "S", "W", "Te", "S", "W", "Te", "S", "W", "Te", "S", "W", "Te", "S", "W", "Te", "S", "W", "Te", "S", "W", "Te", "S", "W", "Te", "S", "W", "Te", "S", "W", "Te", "S", "Mo", "S", "S", "Mo", "S", "S", "W", "S", "S", "W", "S", "S", "Mo", "S", "S", "Mo", "S", "S", "W", "S", "S", "W", "S", "S", "Mo", "S", "S", "Mo", "S", "S", "W", "S", "S", "W", "S", "S", "Mo", "S", "S", "Mo", "S", "S", "W", "S", "S", "W", "S"], "cell": [[12.392875, 0.0, 0.0], [-6.19591, 10.732238, 0.0], [0.0, 0.0, 23.860941]], "positions": [[-1.42702, 8.530408, 10.311309], [-2.859382, 9.906567, 8.861514], [-1.429966, 8.530723, 7.000896], [1.905967, 7.707643, 10.310219], [0.476922, 9.081774, 8.860895], [1.906512, 7.705113, 7.000826], [5.245466, 6.882998, 10.302202], [3.813176, 8.256971, 8.861251], [5.243061, 6.879791, 7.0], [8.583019, 6.050992, 10.30373], [7.151274, 7.430617, 8.860546], [8.579292, 6.054036, 7.000021], [-0.477047, 5.229148, 10.310388], [-1.90624, 6.604539, 8.861142], [-0.476978, 5.228622, 7.001055], [2.857218, 4.40694, 10.306434], [1.429597, 5.7795, 8.861335], [2.859739, 4.402911, 7.000433], [6.193432, 3.575826, 10.300851], [4.76523, 4.954638, 8.860575], [6.196095, 3.577544, 7.000287], [9.531623, 2.747459, 10.307221], [8.103746, 4.126683, 8.860715], [9.532746, 2.751834, 7.000677], [0.47572, 1.926094, 10.312137], [-0.953538, 3.301741, 8.862448], [0.47618, 1.926401, 7.001481], [3.810204, 1.100735, 10.308401], [2.381922, 2.476951, 8.861924], [3.812546, 1.100842, 7.000671], [7.146293, 0.273414, 10.309923], [5.717871, 1.649383, 8.860778], [7.149359, 0.275461, 7.000516], [4.291211, 10.182775, 10.311389], [9.055231, 0.824434, 8.861441], [4.289989, 10.181812, 7.001147], [-4.7626, 9.357217, 10.309204], [-0.000163, 0.000316, 8.863561], [-4.766433, 9.356429, 7.000922], [3.407076, 3.746061, 16.860211], [3.403798, 5.53202, 15.275415], [3.412825, 3.744355, 13.689753], [4.956975, 1.062977, 16.859233], [4.955104, 2.85003, 15.275898], [4.962955, 1.064698, 13.686049], [0.309997, 3.747023, 16.856741], [3.413687, 0.172799, 15.270778], [0.312012, 3.748016, 13.684075], [1.85906, 1.063844, 16.856666], [1.86394, 2.854614, 15.271204], [1.861834, 1.063431, 13.684007], [0.309801, 9.112755, 16.858077], [6.504537, 0.167684, 15.27244], [0.311929, 9.113476, 13.681147], [1.85778, 6.429773, 16.858919], [1.855352, 8.215914, 15.271945], [1.859649, 6.427163, 13.684612], [-2.787573, 9.113737, 16.856993], [0.31406, 5.538164, 15.270896], [-2.787484, 9.11501, 13.68446], [-1.238644, 6.430747, 16.857013], [-1.234252, 8.222457, 15.270523], [-1.239451, 6.43326, 13.684483], [9.604867, 3.747139, 16.859824], [-2.792095, 5.535764, 15.274315], [9.605143, 3.752704, 13.687753], [11.15321, 1.063772, 16.858108], [-1.242349, 2.851354, 15.27169], [11.154177, 1.065136, 13.682402], [6.506952, 3.746704, 16.859932], [9.610085, 0.172071, 15.270817], [6.510149, 3.749131, 13.696544], [8.056164, 1.063452, 16.857577], [8.062022, 2.856012, 15.274375], [8.059277, 1.066701, 13.686735], [6.505641, 9.113651, 16.859373], [0.306042, 0.168037, 15.271371], [6.503973, 9.111885, 13.686513], [8.055387, 6.430842, 16.860941], [-4.341626, 8.218657, 15.274191], [8.052927, 6.433662, 13.692319], [3.40802, 9.113245, 16.857178], [6.510984, 5.539116, 15.276946], [3.407754, 9.110557, 13.685225], [4.956702, 6.430349, 16.859559], [4.961151, 8.22104, 15.273138], [4.95605, 6.426446, 13.694743]]}}, "notes_on_the_results": {"warnings": ["One barrier is too near zero for this method to settle the type of alignment."]}, "run_times": ["r²SCAN+rVV10 relaxation of a free sheet in VASP, on 10×10 k-points (3 atoms): 247 s on 16 vCPUs (Intel Xeon).", "r²SCAN and HSE06 bands of a free sheet in VASP, on 18×18 k-points (3 atoms): 421 s on 16 vCPUs (AMD EPYC).", "r²SCAN bands of a free sheet with spin–orbit coupling in VASP, on 36×36 k-points (3 atoms): 406 s on 16 vCPUs (Intel Xeon).", "r²SCAN+rVV10 relaxation of a free sheet in VASP, on 5×5 k-points (12 atoms): 887 s on 16 vCPUs (AMD EPYC).", "r²SCAN and HSE06 bands of a free sheet in VASP, on 6×6 k-points (12 atoms): 373 s on 60 vCPUs (Intel Xeon).", "r²SCAN bands of a free sheet with spin–orbit coupling in VASP, on 6×6 k-points (12 atoms): 262 s on 60 vCPUs (Intel Xeon).", "r²SCAN+rVV10 search for the stack's spacing in VASP, on 2×2 k-points (87 atoms): 889 s on 60 vCPUs (Intel Xeon).", "r²SCAN+rVV10 relaxation of the stack in VASP, on 2×2 k-points (87 atoms): 1,562 s on 60 vCPUs (Intel Xeon).", "r²SCAN+rVV10 energy and dipole of the stack in VASP, on 2×2 k-points (87 atoms): 1,281 s on 60 vCPUs (AMD EPYC).", "r²SCAN+rVV10 energy and dipole of the stack's lower sheet in VASP, on 2×2 k-points (39 atoms): 303 s on 60 vCPUs (Intel Xeon).", "r²SCAN+rVV10 energy and dipole of the stack's upper sheet in VASP, on 2×2 k-points (48 atoms): 946 s on 60 vCPUs (AMD EPYC)."]}